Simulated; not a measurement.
{"material": "P4/mmm TiAlN₂(001) [rock salt (100)] on Pbcn FeAl₃Si₂(001)", "family": "joints between two conductors", "design": {"substrate": "FeAl3Si2", "film": "TiAlN2", "fit": 1}, "method": "One abrupt interface between two stoichiometric slabs in vacuum, at 0 K, with the film strained to the substrate. Indices are on the axes of each space group's standard setting. Each crystal was relaxed beforehand in r²SCAN+rVV10 in VASP. The learned potential PET-MAD ranked its faces and endings, and with D3 chose the arrangement, and but for magnetic metals and some other magnets set the film's thinning and inner displacements and each slab's far face, which DFT holds as they are. r²SCAN+rVV10 in our DFT code (PAW, 480 eV, dipole correction) relaxed up to 6 Å on each side of the interface, and the same atoms of each slab alone, for up to three pairs of endings. The values are those of the pair with the highest work of separation less the cost of its two cuts, which is the potential's less what the bare slabs gain in DFT.", "check_against_measurements": {"summary": "The works were compared with published values for 30 pairs. The 6 pairs of solid elements, whose values rest on estimated surface energies, were 0.27 J/m² off (root mean square), but the 24 of a metal on a carbide, nitride or boride, mostly measured as liquid drops and then raised by 28% (the median by which the solid metals' calculated surface energies exceed their liquids' measured surface tensions), were 1.3 J/m² too high on average, and their differences hardly beat predicting none (1.15 against 1.26 J/m²). The work functions of 41 faces, nearly all of elements, were 0.31 eV off, and 0.11 eV too low on average. Works between other compounds, and the distance, are unchecked. About a fifth of the library was added after this comparison: most of its magnets, ordered alloys and semimetals, every crystal of over 24 atoms, and those with Pr, Nd or a noble gas.", "properties": {"work of separation": {"bar": "missed, with an error in a change of 1.18 J/m², against a bar of 0.45 and 1.44 for predicting no change", "least_change_taken_as_resolved": "1.45 J/m²"}, "contact potential": {"bar": "missed, with an error in a change of 0.41 eV, against a bar of 0.30 and 0.82 for predicting no change", "least_change_taken_as_resolved": "0.45 eV"}}}, "warnings": ["Under this face, TiAlN₂'s ordered cell has planes with unlike shares of Al and Ti, where a random alloy's are alike. So its bare levels and the values belong to this ordering and ending, and needn't be the alloy's.", "TiAlN₂ is a small ordered cell, which stands for a crystal whose mixed atoms are usually disordered.", "Nothing tests how far the two crystals would react in time, or whether this interface could be grown. Other faces, endings or oxygen contents can give very different values."], "substrate": {"formula": "FeAl3Si2", "space_group": "Pbcn", "lattice_lengths_A": [6.012, 6.014, 9.382], "face": "(001)", "cells_in_the_ending": 1, "outer_planes_before_relaxing": "Al₂Si₂, Fe₂ at 1.1 Å, Al₂Si₂ at 2.0 Å", "on_the_relaxed_bare_face": "each element's outermost atom lies at a depth of 0.0 Å for Al, 0.3 Å for Si and 1.1 Å for Fe", "bare_work_function_eV": 4.27}, "film": {"formula": "TiAlN2", "space_group": "P4/mmm", "lattice_lengths_A": [2.923, 2.923, 4.207], "face": "(001)", "cells_in_the_ending": 1, "outer_planes_before_relaxing": "TiN, AlN at 2.1 Å", "on_the_relaxed_bare_face": "each element's outermost atom lies at a depth of 0.0 Å for N, 0.0 Å for Ti and 2.0 Å for Al", "note": "The lattice lengths are the unstrained crystal's, and the bare levels the strained film's.", "bare_work_function_eV": 1.76}, "fit": "4 cells of TiAlN₂(001) on 1 of FeAl₃Si₂(001), with [010] along [100], in 36.2 Å² and 84 atoms; the film is strained by +2.9% and +2.8% in the plane and −1.6% along its normal", "values": {"work_of_separation_J_per_m2": 2.46, "shortest_distance_across_A": 2.02, "contact_potential_eV": -2.51}, "standard_errors": {}, "definitions": {"work_of_separation_J_per_m2": "The energy to part the interface into two relaxed slabs, with the film still strained.", "shortest_distance_across_A": "The shortest distance between an atom of the substrate and one of the film.", "contact_potential_eV": "The film's work function less the substrate's, on the bare faces that join."}, "search": ["the learned potential PET-MAD, with D3's dispersion, relaxed 48 placings of 6 pairs of endings, and has a work of separation of 2.68 J/m² for this one", "FeAl₃Si₂ ends, before relaxing and in one cell of its face, in Al₂Si₂, Fe₂ at 1.1 Å, Al₂Si₂ at 2.0 Å", "TiAlN₂ ends, before relaxing and in one cell of its face, in TiN, AlN at 2.1 Å", "TiAlN₂'s indices are on its ordered cell's axes, and its (001) is the (100) face of its parent rock salt"], "other_endings": ["in the same DFT with FeAl₃Si₂ ending in Al₂, Al₂Si₂ at 1.4 Å, Fe₂ at 2.3 Å, which ranks 0.11 J/m² behind: contact potential −2.93 eV and work of separation 2.34 J/m², with a bare work function of 4.70 eV for FeAl₃Si₂ and N–Al nearest across (its joined cell's furthest atom, of N, moved 0.18 Å)", "in the same DFT with TiAlN₂ ending in AlN, TiN at 2.1 Å, which ranks 0.24 J/m² behind: contact potential −1.33 eV and work of separation 2.22 J/m², with a bare work function of 2.94 eV for TiAlN₂ and N–Al nearest across (its joined cell's furthest atom, of Al, moved 0.71 Å)"], "bonding": "shortest distance across 2.02 Å (N–Al, the film's atom first); contacts within 1.17 times their covalent radii and 0.7 Å of both atoms' shortest: N–Al 5.5 per nm² at 2.02 Å, Ti–Si 11.1 per nm² at 2.60–3.02 Å, Ti–Al 5.5 per nm² at 2.71 Å, Ti–Fe 5.5 per nm² at 2.92 Å", "structure": {"cell_A": [[6.012, 0.0, 0.0], [0.0, 6.014, 0.0], [0.0, 0.0, 38.4]], "symbols": "Al Al Al Al Si Si Fe Fe Si Si Al Al Al Al Al Al Si Si Fe Fe Si Si Al Al Al Al Al Al Si Si Fe Fe Si Si Al Al Al N Ti N Al N Ti N Al N Ti N Al N Ti N Al N Ti N Al N Ti N Al N Ti N Al N Ti N Al N Ti N Al N Ti N Al N Ti N Al N Ti N", "substrate_atoms": 36, "positions_from_the_learned_potential_A": [[2.58, 3.07, 6.61], [0.46, 0.04, 6.6], [3.93, 5.26, 7.88], [5.09, 2.25, 7.87], [2.11, 1.07, 8.26], [0.9, 4.07, 8.27], [0.03, 0.13, 9.05], [2.99, 3.14, 9.06], [4.97, 4.1, 9.91], [4.05, 1.1, 9.91], [0.77, 2.23, 10.12], [2.23, 5.25, 10.12], [0.02, 6.0, 11.38], [2.98, 3.0, 11.38], [5.17, 3.81, 12.66], [3.85, 0.8, 12.66], [0.98, 1.97, 12.83], [2.02, 4.98, 12.83], [0.0, 5.94, 13.72], [3.01, 2.94, 13.72], [3.99, 4.98, 14.62], [5.03, 1.97, 14.62], [2.16, 0.79, 14.77], [0.84, 3.8, 14.77], [3.02, 2.98, 16.06], [5.99, 5.99, 16.06], [3.79, 5.21, 17.33], [5.23, 2.21, 17.33], [2.01, 1.02, 17.42], [1.0, 4.03, 17.42], [5.97, 0.11, 18.41], [3.04, 3.11, 18.41], [5.11, 4.04, 19.16], [3.91, 1.04, 19.16], [1.17, 2.05, 19.52], [1.83, 5.06, 19.53], [4.51, 1.87, 31.71], [6.01, 0.37, 31.8], [0.0, 0.37, 29.69], [4.51, 1.87, 29.67], [4.51, 1.87, 27.64], [0.0, 0.37, 27.64], [0.02, 0.37, 25.57], [4.51, 1.87, 25.61], [4.51, 1.87, 23.58], [0.02, 0.37, 23.55], [5.91, 0.33, 21.3], [4.52, 1.88, 21.66], [1.51, 1.87, 31.71], [3.0, 0.37, 31.8], [3.01, 0.37, 29.69], [1.51, 1.87, 29.67], [1.51, 1.87, 27.64], [3.01, 0.37, 27.64], [2.99, 0.37, 25.58], [1.5, 1.87, 25.61], [1.5, 1.88, 23.51], [2.98, 0.38, 23.58], [3.04, 0.38, 21.53], [1.49, 1.88, 21.52], [4.51, 4.88, 31.71], [6.01, 3.38, 31.8], [0.0, 3.38, 29.69], [4.51, 4.88, 29.67], [4.51, 4.88, 27.64], [0.0, 3.38, 27.64], [0.01, 3.38, 25.58], [4.51, 4.88, 25.61], [4.51, 4.88, 23.58], [0.02, 3.38, 23.58], [5.97, 3.39, 21.53], [4.49, 4.88, 21.66], [1.51, 4.88, 31.71], [3.0, 3.38, 31.8], [3.01, 3.38, 29.69], [1.51, 4.88, 29.67], [1.51, 4.88, 27.64], [3.01, 3.38, 27.64], [2.99, 3.37, 25.57], [1.51, 4.88, 25.61], [1.51, 4.88, 23.51], [2.98, 3.38, 23.55], [3.1, 3.34, 21.3], [1.51, 4.88, 21.52]], "relaxed_positions_A": [[2.58, 3.07, 6.61], [0.46, 0.04, 6.6], [3.93, 5.26, 7.88], [5.09, 2.25, 7.87], [2.11, 1.07, 8.26], [0.9, 4.07, 8.27], [0.03, 0.13, 9.05], [2.99, 3.14, 9.06], [4.97, 4.1, 9.91], [4.05, 1.1, 9.91], [0.77, 2.23, 10.12], [2.23, 5.25, 10.12], [0.02, 6.0, 11.38], [2.98, 3.0, 11.38], [5.17, 3.81, 12.66], [3.85, 0.8, 12.66], [0.98, 1.97, 12.83], [2.02, 4.98, 12.83], [0.0, 5.94, 13.72], [3.01, 2.94, 13.72], [3.99, 4.98, 14.62], [5.03, 1.97, 14.62], [2.15, 0.8, 14.78], [0.86, 3.81, 14.78], [3.04, 2.97, 16.06], [5.98, 5.98, 16.06], [3.8, 5.18, 17.34], [5.22, 2.17, 17.34], [2.0, 1.01, 17.45], [1.0, 4.01, 17.45], [5.97, 0.07, 18.42], [3.04, 3.08, 18.42], [5.13, 3.98, 19.14], [3.89, 0.97, 19.14], [1.17, 2.04, 19.55], [1.84, 5.05, 19.55], [4.51, 1.89, 31.78], [6.01, 0.39, 31.86], [0.0, 0.39, 29.75], [4.51, 1.89, 29.74], [4.51, 1.89, 27.7], [0.0, 0.39, 27.7], [0.02, 0.38, 25.64], [4.51, 1.89, 25.65], [4.51, 1.89, 23.62], [0.02, 0.38, 23.58], [5.88, 0.35, 21.33], [4.53, 1.9, 21.7], [1.5, 1.89, 31.78], [3.0, 0.39, 31.86], [3.01, 0.39, 29.75], [1.5, 1.89, 29.74], [1.5, 1.89, 27.7], [3.01, 0.39, 27.7], [2.99, 0.39, 25.63], [1.5, 1.89, 25.67], [1.49, 1.89, 23.52], [2.98, 0.39, 23.62], [3.08, 0.4, 21.54], [1.5, 1.88, 21.54], [4.51, 4.9, 31.78], [6.01, 3.39, 31.86], [0.0, 3.39, 29.75], [4.51, 4.9, 29.74], [4.51, 4.9, 27.7], [0.0, 3.39, 27.7], [0.02, 3.39, 25.63], [4.51, 4.9, 25.65], [4.51, 4.9, 23.62], [0.03, 3.4, 23.62], [5.94, 3.4, 21.54], [4.49, 4.91, 21.7], [1.5, 4.9, 31.78], [3.0, 3.39, 31.86], [3.01, 3.39, 29.75], [1.5, 4.9, 29.74], [1.5, 4.9, 27.7], [3.01, 3.39, 27.7], [2.98, 3.39, 25.64], [1.5, 4.9, 25.67], [1.51, 4.89, 23.52], [2.98, 3.39, 23.58], [3.14, 3.36, 21.33], [1.51, 4.89, 21.54]], "largest_force_eV_per_A": 0.022}, "run_times": ["structure search with the learned potential PET-MAD and D3 (84 atoms): 186 s on 16 vCPUs (Intel Xeon).", "r²SCAN+rVV10 relaxation of a slab in our DFT code, 7 runs (36 to 84 atoms): 40 to 382 s each on 16 vCPUs (Intel Xeon).", "r²SCAN+rVV10 single point of a slab in our DFT code, 7 runs (36 to 84 atoms): 19 to 121 s each on 16 vCPUs (Intel Xeon)."]}